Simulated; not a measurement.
{"film": "amorphous In–Zn oxide (In:Zn = 1:5)", "defect": "an oxygen vacancy", "method": "Plane-wave PAW DFT in VASP 6.6.1, with the potentials In_d, Ga_d_GW, Zn, O and H, at 450 eV, in a periodic amorphous cell of about 72 metal atoms, made self-consistent at the one k-point (¼, ¼, ¼). Each run begins with a rough one in PBEsol, which in a charged cell gives a BRMIX warning, as it starts from neutral atoms. Every run is a single point at a structure that r²SCAN relaxed in our DFT code, in a cell that a learned potential had quenched. A defect's structure is a minimum from a search about one site. It needn't be the lowest there, nor its charge the stable one. The cell has one defect for about 100 O, and a uniform background cancels any charge. Its O are matched to the perfect film's by the least movement, which also names any vacant site, and a distance from the defect is from the nearest of that site and its H. The O K edge is the absorption of X-rays by one O's 1s electron, in the dipole approximation, as the mean of three polarisations. The cell is made self-consistent, without spin, with a whole 1s electron or half of one taken from that O and from the cell, in the meta-GGA r²SCAN or LAK. With that density held, the empty levels are found at four special k-points. A line's energy is its level, plus the cost in total energy of the whole hole in the same functional, plus one constant for each method, which puts crystalline ZnO's highest peak at 537.6 eV, the median of seven published spectra, which span 1.1 eV. Lines are Gaussians, 1 eV wide at half height, and there are no vibrations or excitations of a second electron. Everything is for 528 to 548 eV. The edge is where the cross-section first reaches 0.25 Mb, the mean energy is weighted by it, and a peak is a maximum that stands out by 3% of the highest. An initial-state shift is the depth of r²SCAN's 1s level with no hole, less the mean in the perfect cell. For that, the levels of the half of the atoms that lie furthest from the defect are aligned with the perfect cell's. The O is the hydroxyl's, or at a vacancy the one within 4 Å whose level the vacancy changes most, up or down. It's compared with the O at the same site of the perfect film. A film's spectrum would be the mean over all its O. In, Ga and Zn count as bonded to O within 2.65, 2.35 and 2.5 Å, and to H within 2.45, 2.2 and 2.25, and H to O within 1.3.", "film's_making": "The film is modelled by 6 cubic, periodic and stoichiometric cells of 150 atoms, with no surface and no hydrogen of their own. A learned potential cooled each from a melt, at 30 K/ps from 1,900 to 700 K, at no pressure. Most compositions were cooled more slowly, but those like this one then tend to crystallise. 2 more of this film's cells were dropped for beginning to crystallise. r²SCAN relaxed the cells to zero pressure, though a cube keeps a shear stress of about 1 GPa, and aged them: it put a vacancy (neutral, and +2) or a proton at each O, or a hydride beside each metal atom, relaxed, undid that and relaxed again, and kept any form that was over 0.04 eV lower with no O–O or metal–metal bond. A wider search can still find lower ones. A sputtered or ALD film isn't made so, and its structure may differ.", "known_errors": "At three sites in r²SCAN with a whole hole, a 3×3×3 mesh in place of the four k-points changed the cross-section by 1% on average, and moved the edge and peaks by at most 0.1 eV, though a faint peak can come or go. No larger cell was tried, and no second code has repeated a spectrum.", "lab_check": "Six measured peaks of crystalline β-Ga₂O₃, In₂O₃ and Mg(OH)₂ were compared with our nearest ones. On the scale that we had fixed beforehand, from the highest peaks of ZnO and MgO, r²SCAN's with a whole hole were 1.0 eV off on average, or 30% of the peaks' spacing, which misses our bar of 15%. That matched different peaks of MgO, so after seeing the spectra we set the scale here on ZnO alone. On it the miss is 0.5 eV (15%) with a whole hole in either functional, which is no fresh test. Half a hole does as well on the oxides, but gives no separate first peak in the hydroxide. The heights weren't checked, and we found no measured spectrum of a film like these or of a defect.", "series": "O K edges: oxygen vacancies in amorphous In–Zn oxide (In:Zn = 1:5)", "cell": {"name": "cell 5, site 81", "atoms_with_no_defect": "In12 Zn60 O78", "side_Å": 12.18, "film's_density_g/cm³": 5.92}, "charge": "0", "metals_about_the_vacant_site_in_the_perfect_film": "Zn4", "atoms_within_4_Å_of_the_defect_or_described_below,_by_their_numbers_in_this_cell,_xyz_in_Å": "the vacant site: 0.00 0.00 0.00; Zn 12: -0.39 -1.59 -0.35; Zn 63: 0.99 1.05 -1.08; Zn 21: -0.21 0.15 1.91; Zn 35: -1.89 0.80 -0.35; O 136: -2.20 0.16 1.63; O 99: 0.66 1.91 1.90; O 81: -1.80 -0.11 -2.16; O 106: -0.05 -2.45 1.46; O 120: 0.13 -2.14 -2.21; O 132: 2.71 0.25 -1.58; Zn 64: 0.01 3.15 0.54; Zn 53: 2.03 -1.62 -1.87; O 83: -1.73 2.76 -0.27; Zn 18: 1.87 -2.17 1.56; Zn 26: -0.09 -0.48 -3.29; O 137: -2.26 -2.47 -0.33; O 117: 0.49 1.50 -2.99; O 115: 1.34 3.04 -0.87; Zn 58: 2.53 1.28 2.01; Zn 51: -2.62 -1.88 1.52; O 76: 3.02 -0.65 1.88; O 102: 2.40 -2.71 -0.27; O 125: 0.52 -0.66 3.59; Zn 45: 3.82 -0.18 0.02; Zn 65: -2.79 -1.77 -2.08", "about_this_form": ["In r²SCAN this form's highest filled level lies over the conduction edge or within 0.3 eV of it, so in a larger cell the band may take its electrons."], "O": "atom 136", "is": "the most changed O within 4 Å", "neighbours_(and_how_many_O_each_metal_has)": "Zn at 2.02 Å (3 O), Zn at 2.05 Å (4 O), Zn at 2.08 Å (4 O), Zn at 2.11 Å (4 O), Zn at 2.17 Å (4 O)", "from_the_defect_Å": 2.75, "in_the_perfect_film": "Zn at 2.02 Å (4 O), Zn at 2.06 Å (4 O), Zn at 2.07 Å (4 O), Zn at 2.11 Å (4 O), Zn at 2.16 Å (5 O)", "moved_from_there_Å": 0.07, "initial-state_shift_in_r²SCAN_eV": 0.45, "of_which_the_change_from_the_perfect_film_eV": 0.29, "absorption_in_the_perfect_film": {"cross-section_in_Mb_at_every_0.5_eV_from_528_eV": {"r²SCAN, whole hole": "0.00 0.00 0.00 0.00 0.00 0.01 0.03 0.07 0.16 0.30 0.47 0.67 0.99 1.29 1.35 1.26 1.12 0.97 0.93 0.91 0.76 0.64 0.58 0.53 0.49 0.46 0.40 0.35 0.32 0.28 0.27 0.28 0.32 0.38 0.40 0.36 0.34 0.33 0.32 0.32 0.35", "r²SCAN, half a hole": "0.00 0.00 0.00 0.00 0.01 0.03 0.07 0.13 0.21 0.30 0.41 0.59 0.89 1.13 1.26 1.37 1.33 1.28 1.28 1.15 0.98 0.91 0.82 0.75 0.70 0.61 0.51 0.45 0.39 0.35 0.35 0.38 0.44 0.48 0.45 0.41 0.39 0.36 0.36 0.38 0.40", "LAK, whole hole": "0.00 0.00 0.00 0.00 0.00 0.01 0.03 0.09 0.18 0.31 0.48 0.69 1.02 1.29 1.31 1.19 1.06 0.92 0.88 0.87 0.73 0.61 0.55 0.50 0.47 0.45 0.39 0.34 0.31 0.28 0.26 0.27 0.30 0.36 0.39 0.36 0.33 0.32 0.31 0.32 0.34"}, "peaks_in_eV_(and_Mb)": {"r²SCAN, whole hole": "534.8 (1.36), 544.8 (0.40)", "r²SCAN, half a hole": "535.6 (1.37), 544.5 (0.48)", "LAK, whole hole": "534.7 (1.33), 544.9 (0.39)"}, "edge_eV": {"r²SCAN, whole hole": 532.34, "r²SCAN, half a hole": 532.24, "LAK, whole hole": 532.29}, "mean_energy_eV": {"r²SCAN, whole hole": 538.29, "r²SCAN, half a hole": 538.55, "LAK, whole hole": 538.24}}, "absorption_with_the_defect": {"cross-section_in_Mb_at_every_0.5_eV_from_528_eV": {"r²SCAN, whole hole": "0.00 0.00 0.00 0.00 0.00 0.02 0.06 0.12 0.25 0.45 0.60 0.74 0.88 1.04 1.21 1.25 1.14 0.98 0.96 0.86 0.66 0.60 0.60 0.52 0.45 0.44 0.40 0.35 0.30 0.27 0.26 0.25 0.29 0.38 0.41 0.37 0.34 0.34 0.34 0.34 0.37", "r²SCAN, half a hole": "0.00 0.00 0.00 0.00 0.03 0.07 0.11 0.21 0.36 0.47 0.55 0.67 0.86 1.05 1.20 1.32 1.27 1.29 1.30 1.04 0.88 0.89 0.81 0.68 0.63 0.59 0.50 0.42 0.36 0.34 0.31 0.34 0.42 0.47 0.44 0.41 0.38 0.37 0.37 0.40 0.43", "LAK, whole hole": "0.00 0.00 0.00 0.00 0.00 0.02 0.07 0.13 0.27 0.47 0.62 0.76 0.87 1.03 1.18 1.19 1.08 0.93 0.91 0.82 0.63 0.58 0.57 0.49 0.43 0.42 0.39 0.34 0.29 0.27 0.25 0.25 0.28 0.36 0.40 0.36 0.33 0.32 0.32 0.33 0.36"}, "peaks_in_eV_(and_Mb)": {"r²SCAN, whole hole": "535.3 (1.25), 544.9 (0.41)", "r²SCAN, half a hole": "535.6 (1.32), 536.8 (1.33), 544.5 (0.47)", "LAK, whole hole": "535.3 (1.20), 544.9 (0.40)"}, "edge_eV": {"r²SCAN, whole hole": 532.01, "r²SCAN, half a hole": 531.66, "LAK, whole hole": 531.94}, "mean_energy_eV": {"r²SCAN, whole hole": 538.23, "r²SCAN, half a hole": 538.36, "LAK, whole hole": 538.17}}, "change_from_the_perfect_film_eV": {"edge": {"r²SCAN, whole hole": -0.33, "r²SCAN, half a hole": -0.58, "LAK, whole hole": -0.35}, "mean energy": {"r²SCAN, whole hole": -0.06, "r²SCAN, half a hole": -0.19, "LAK, whole hole": -0.07}}, "run_times": ["r²SCAN ground state, with core levels and field gradients, in VASP, 2 runs (149 to 150 atoms): 380 to 526 s each on 16 vCPUs (AMD EPYC, Intel Xeon).", "r²SCAN single point with a core hole, and its absorption at that density, in VASP, 2 runs (149 to 150 atoms): 1,168 to 1,202 s each on 16 vCPUs (Intel Xeon).", "r²SCAN single point with half a core hole, and its absorption at that density, in VASP, 2 runs (149 to 150 atoms): 1,381 to 1,515 s each on 16 vCPUs (AMD EPYC).", "LAK single point with a core hole, and its absorption at that density, in VASP, 2 runs (149 to 150 atoms): 1,389 to 1,545 s each on 16 vCPUs (AMD EPYC, Intel Xeon).", "LAK ground state, with core levels and field gradients, in VASP, 2 runs (149 to 150 atoms): 424 to 473 s each on 16 vCPUs (Intel Xeon)."]}